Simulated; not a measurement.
{"formula": "CrCoP", "space_group": "Pnma", "property": "surface energy and work function", "of": {"face": "(0 0 1)", "terminations": ["Cr, with P at 0.24 Å beneath it as cut", "Cr, with P at 0.32 Å, Co at 0.68 Å, Co at 1.58 Å and P at 1.93 Å beneath it as cut"]}, "method": {"name": "r²SCAN on a slab", "program": "dft", "known_error": "In our r²SCAN tests on four faces of Fe and Ni, work functions were 0.25 to 1.0 eV too low, and Fe's mean surface energy matched measurement; other magnets' are untested."}, "notes": ["Those differ slightly, which adds to the error of any difference between the runs, and can by itself fail a check.", "The slab was started in the crystal's magnetic order, and no other was tried at the face.", "The surface stress is rough: in our test on one face of a metal, it went from 0.8 to 1.9 N/m with the mesh and the thickness.", "The moments are sizes, for each element's outermost atoms, however deep those lie. Each is within a sphere whose radius is about 0.4 of its atom's shortest bond, so a change in that bond at the face changes the value by that alone.", "The slab's two sides differ, so its energy and stress are their means, and any pair of numbers is in the order of the terminations.", "The slab is bare and stoichiometric. A learned potential (PET-OMat) chose its cut and starting positions, from which r²SCAN relaxed it, with its middle held. A reconstruction may have been missed, and no other thickness was tried.", "The remaining notes are on the crystal's structure and ground state.", "r²SCAN can give a metal moments that are too large, or that the real one lacks, and can choose the wrong order.", "r²SCAN's large moments on Cr made several metals' volumes over 5% too large in our tests."], "caution": "The crystal's structure or ground state is in some doubt; see the notes after the results.", "structure": {"cell": {"a": 5.872, "b": 3.518, "c": 6.667}, "sites": [["Cr", "4c", 0.0258, 0.25, 0.1698], ["Co", "4c", 0.1441, 0.25, 0.5659], ["P", "4c", 0.2714, 0.25, 0.8757]], "relaxed_in": "r²SCAN", "starting_structure": "a calculated one from the Materials Project", "slab": {"atoms": 24, "thickness_A": 13.3, "surface_cell": {"a": 3.52, "b": 5.87, "gamma": 90.0}}}, "values": {"mean_surface_energy_J_per_m2": 1.98, "work_function_eV": [4.23, 4.31], "mean_tensile_surface_stress_averaged_over_directions_N_per_m": 0.4, "outer_atoms_move_out_from_slab_middle_A": [{"Cr": -0.07}, {"Cr": 0.0}], "moment_within_spheres_of_topmost_atoms_μB": [{"Cr": 3.32, "Co": 0.64}, {"Cr": 3.34, "Co": 0.95}], "their_moment_within_spheres_in_the_crystal_μB": [{"Cr": 2.62, "Co": 0.56}, {"Cr": 2.63, "Co": 0.02}]}, "ground_state": {"method": "r²SCAN", "program": "dft", "energy_above_hull_meV_per_atom": 0, "magnetic_order": "ferrimagnetic", "kind_of_order_is_decided_in_this_method": false}, "notes_on_the_results": {"notes": ["The cut breaks 29.0 Cr–Co (2.67 to 2.75 Å), 19.4 Cr–P (2.51 to 2.55 Å) and 9.7 Co–P (2.16 to 2.21 Å) bonds per nm², for the two new faces together.", "Another cut of this face gives 2.04 J/m², as the mean of its two sides.", "The remaining notes are on the crystal's structure and ground state.", "The magnetic order is undecided, since the lowest states are too close to rank with confidence.", "In its magnetic order, a distortion strains the crystal by up to 0.4% and shifts atoms by up to 0.06 Å, which is averaged out in the structure that is given."]}, "run_times": {"this_property": ["The learned potential PET-OMat, first guess at the structure, which DFT may not use (12 atoms): 13 s on 4 vCPUs (AMD EPYC).", "The learned potential PET-OMat, screening and relaxations of candidate slabs, 3 runs (at most 96 atoms): from 61 s (1 face) to 4.0 min (13 faces) on 16 vCPUs, summing to 6.0 min.", "r²SCAN relaxation in a fixed cell, 4 runs (spin-polarised, cell with vacuum, 6 steps): from 2.2 min (24 atoms, 66 k-points) to 10 min (60 atoms, 24 k-points) on 16 vCPUs (AMD EPYC), summing to 21 min.", "r²SCAN single point (60 atoms, 54 k-points, spin-polarised, cell with vacuum): 5.7 min on 32 vCPUs (AMD EPYC).", "r²SCAN single point, 8 runs (spin-polarised): from 1.8 min (12 atoms, 1,600 k-points) to 5.3 min (48 atoms, 72 k-points, cell with vacuum) on 16 vCPUs (AMD EPYC), summing to 23 min.", "r²SCAN relaxation in a fixed cell (24 atoms, 77 k-points, spin-polarised, cell with vacuum, 5 steps): 9.1 min on 16 vCPUs (AMD EPYC).", "Together these used 19 vCPU-hours.", "These runs were for 5 cuts of its faces together."]}}